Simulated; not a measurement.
{"material": "amorphous SiO₂/largely crystalline HfO₂ with an oxide layer of 75% Tc and 25% Na", "family": "dipole layers between amorphous silica and largely crystalline hafnia", "design": {"dopant": "Na", "codopant": "Tc", "share": 75}, "added_cations_1e14_per_cm2": {"Na": 1.81, "Tc": 5.44}, "method": "Learned potentials made this structure. NEP89 quenched the two films, and PET-MAD relaxed them, and then, with every mass set to 25 u, melted the middle of the stack at 5000 K, held it at 3200 K for 4.5 ps, cooled it to 1400 K in 9 ps and then to 100 K, and relaxed it. r²SCAN at 500 eV (PAW, Γ point, dipole correction) then relaxed it for up to 12 steps, towards 0.12 eV/Å. Atoms tagged 0 stayed where the potentials put them, and those tagged 2 moved as one body. The undoped stacks' and crystalline oxides' values were calculated beforehand in the DFT code, with the same PAW files. A threshold shift is the vacuum step of a blank, which is the same stack with a layer of HfO₂, less this stack's. In trials with Tc alone, no chain of bonds joined the silica to the hafnia in 8 of 11 cells. The shift of such a cell is that of two separate faces with the oxide between them, and not of a bonded gate stack.", "check_against_measurements": "This method missed its check: for six elements, differences between mean shifts were 0.32 V off, where 0.25 was allowed and predicting no change gives 0.44. That supports a large change's direction, and not its size. The other quantities are unchecked. No measured shift was compared for Na. No measured shift was compared for Tc.", "limits": "There is no silicon channel, gate metal or fixed charge, and the layer was put at the interface by hand. The potentials have no explicit long-range electrostatics. PET-MAD's energies favour large dipoles more than r²SCAN's do, so it probably exaggerates differences between layers. The slab's free faces can set its gap. The melt's height is fixed by an assumed volume for each oxide, which the added thickness mostly repeats.", "note": "This is one small glass. Its step scatters from glass to glass by 0.6 to 1.2 V, depending on the layer, so only the mean of many is a prediction. A state's shares are as the DFT code divides it among the atoms, and another division would give other shares.", "zero_of_the_shifts": "The blank only adds HfO₂ to HfO₂, which should shift nothing, yet its vacuum step lies 0.26 ± 0.05 V from that of the stack with no layer, for an unknown cause. So the zero of these shifts is unsure by about that much, and those from the blank were mostly more negative than the measured ones.", "left_out_of_the_mean_because": "the gap was under 0.2 eV", "r2SCAN": {"vacuum_step_hafnia_less_silica_eV": -1.497, "slab_gap_eV": 0.029, "highest_filled_state_shares": {"O": 0.94, "Si": 0.01, "Hf": 0.05, "Tc": 0.0, "Na": 0.0}, "lowest_empty_state_shares": {"O": 0.46, "Si": 0.0, "Hf": 0.03, "Tc": 0.51, "Na": 0.0}, "threshold_shift_V": -0.18, "largest_force_left_eV_per_angstrom": 0.19, "dopants": {"Na": {"effective_coordination_number": 3.8, "oxygen_bond_angstrom": 2.394, "share_of_its_oxygens_on_Si": 0.12, "share_of_its_oxygens_on_Hf": 0.12}, "Tc": {"effective_coordination_number": 4.02, "oxygen_bond_angstrom": 1.724, "share_of_its_oxygens_on_Si": 0.0, "share_of_its_oxygens_on_Hf": 0.48}}, "Si_O_Si_bridges": 47, "oxygens_on_one_Si": 2, "O_O_bonds": 0}, "structure_from_the_learned_potentials": {"cell_angstrom": [10.5, 10.5, 31.0], "elements": "O O O O Si O O Si Si Si O O Si O O O O Si Si O O O O O Si Si O Si O O O O O Si Si Si O Si Si Si Si O O O O O O Si O O O O O O O O O O Si Si Si O O Si O O Si O O O Si O O O Hf O O Hf O O O Hf O O Hf O Hf Hf O O O O Hf Hf Hf O O O Hf Hf O O O O O O O Hf Hf Hf Hf O O Hf Hf O O O O Hf O O Hf Hf O Hf O Hf O O O Hf O O O O O O Hf O O O O O Tc Na Tc O O O O Tc O Tc O O O O O O Tc O O O O O O O O O O O Na Tc", "tags": "010010111110011101101110100110101000000001110010011010100001000001101110212112121222212221121112211222222211111112221111121121121212121222221211111111111111111111111111111111", "positions_angstrom": [[6.782, 2.084, 7.261], [8.792, 8.454, 10.401], [2.41, 1.189, 8.058], [6.141, 0.869, 5.021], [0.956, 6.646, 12.0], [6.708, 7.78, 6.29], [5.379, 7.687, 11.746], [10.492, 0.961, 11.248], [0.208, 5.369, 9.522], [6.093, 8.915, 12.601], [2.713, 3.62, 11.95], [4.824, 8.987, 5.142], [7.979, 6.825, 6.708], [5.028, 2.291, 11.73], [4.525, 6.246, 9.576], [1.11, 6.5, 10.352], [10.348, 5.186, 7.943], [2.512, 0.329, 9.463], [8.362, 7.104, 9.611], [9.706, 1.882, 7.664], [1.405, 0.801, 10.509], [7.722, 8.65, 12.779], [9.234, 5.811, 10.055], [5.014, 4.557, 7.458], [5.26, 0.921, 10.881], [10.426, 5.354, 6.328], [1.465, 5.712, 5.876], [1.094, 3.698, 11.688], [2.209, 9.3, 9.033], [2.702, 5.34, 8.153], [0.735, 3.949, 10.106], [10.083, 3.88, 5.771], [0.216, 2.366, 12.087], [9.359, 0.531, 8.498], [7.016, 2.098, 5.648], [4.957, 0.007, 5.749], [5.346, 5.989, 5.2], [6.513, 0.741, 8.118], [1.21, 9.049, 7.781], [5.143, 7.518, 5.809], [9.977, 2.309, 6.117], [6.941, 6.534, 10.126], [9.94, 10.175, 12.114], [0.598, 5.066, 12.469], [9.336, 6.486, 5.832], [7.905, 10.429, 8.137], [3.916, 0.391, 10.194], [2.366, 6.455, 7.026], [0.948, 1.643, 5.782], [5.987, 10.305, 11.772], [6.206, 1.233, 9.609], [7.331, 5.355, 6.897], [10.11, 7.517, 12.447], [8.602, 1.874, 5.308], [4.061, 3.63, 9.736], [1.222, 7.476, 7.572], [6.362, 3.542, 5.248], [3.753, 7.246, 6.672], [2.174, 0.802, 6.462], [5.503, 6.369, 10.848], [5.979, 4.816, 6.178], [10.334, 9.829, 8.057], [5.356, 10.391, 7.347], [4.13, 4.898, 8.774], [1.809, 9.721, 6.434], [2.234, 7.29, 12.708], [4.234, 3.646, 11.361], [3.577, 0.885, 5.642], [9.402, 1.022, 10.039], [5.173, 4.978, 11.699], [9.148, 8.754, 11.967], [8.545, 7.534, 8.027], [7.561, 5.544, 24.152], [0.302, 1.424, 20.042], [2.309, 6.663, 24.449], [3.332, 4.248, 20.696], [2.428, 2.699, 18.581], [9.311, 1.411, 24.45], [7.85, 9.872, 21.2], [7.558, 8.07, 23.96], [9.126, 9.928, 18.843], [4.059, 4.079, 25.549], [4.051, 2.822, 23.966], [5.809, 8.035, 25.912], [2.308, 1.414, 24.45], [7.603, 3.148, 13.805], [5.811, 6.661, 24.444], [4.058, 9.328, 25.547], [2.312, 5.229, 25.979], [5.189, 8.944, 13.908], [0.694, 3.95, 16.638], [0.556, 8.069, 23.963], [7.328, 2.941, 18.525], [1.902, 7.416, 18.87], [5.783, 0.481, 20.582], [5.812, 5.227, 25.972], [0.557, 2.82, 23.968], [6.186, 6.063, 14.425], [3.155, 8.724, 13.859], [5.81, 1.412, 24.449], [9.31, 2.784, 25.92], [2.307, 8.036, 25.918], [5.809, 10.476, 25.975], [2.31, 10.478, 25.976], [4.059, 0.297, 24.157], [7.559, 2.819, 23.965], [0.142, 0.754, 14.606], [9.236, 5.363, 20.288], [7.731, 2.911, 21.886], [0.45, 2.814, 21.821], [4.021, 7.762, 21.754], [2.441, 9.161, 21.784], [1.663, 5.878, 14.964], [0.559, 9.325, 25.547], [7.56, 9.324, 25.546], [9.31, 10.474, 25.977], [5.793, 6.754, 22.305], [6.214, 1.339, 18.864], [5.054, 3.844, 18.621], [0.694, 7.884, 21.908], [3.899, 0.651, 20.232], [7.56, 0.295, 24.158], [2.072, 0.187, 20.557], [7.367, 7.881, 21.7], [9.308, 8.033, 25.915], [0.1, 2.912, 18.369], [10.48, 9.727, 21.268], [7.561, 4.078, 25.545], [9.306, 7.076, 22.287], [9.308, 5.227, 25.974], [5.557, 9.021, 21.167], [0.56, 4.076, 25.552], [2.716, 5.444, 18.196], [5.808, 2.787, 25.917], [7.378, 4.115, 20.31], [0.56, 0.293, 24.157], [0.561, 5.542, 24.158], [2.308, 2.786, 25.922], [9.311, 6.66, 24.445], [4.051, 8.072, 23.963], [9.324, 4.238, 22.023], [4.058, 5.546, 24.158], [2.272, 6.709, 22.367], [5.253, 1.91, 14.612], [0.589, 10.402, 15.966], [8.04, 7.456, 17.758], [6.832, 2.264, 15.056], [1.716, 9.324, 19.031], [8.957, 2.048, 17.856], [3.524, 7.259, 19.931], [0.459, 6.849, 20.126], [0.45, 5.586, 16.062], [6.836, 3.26, 16.552], [9.247, 0.177, 20.305], [9.822, 9.348, 16.362], [0.871, 1.086, 17.222], [7.64, 0.808, 15.309], [9.368, 1.635, 22.341], [3.931, 7.298, 15.695], [2.738, 10.202, 12.936], [5.163, 6.072, 15.799], [7.964, 6.964, 20.063], [9.174, 4.532, 18.466], [6.136, 6.346, 17.196], [0.494, 3.969, 20.138], [8.185, 1.71, 20.255], [6.076, 1.68, 22.151], [1.992, 9.395, 15.565], [4.377, 4.58, 15.911], [1.967, 1.562, 22.163], [0.554, 6.85, 17.278], [9.453, 5.736, 15.28], [8.14, 5.329, 13.326], [3.411, 4.063, 19.029]]}, "structure_after_r2SCAN": {"cell_angstrom": [10.5, 10.5, 31.0], "elements": "O O O O Si O O Si Si Si O O Si O O O O Si Si O O O O O Si Si O Si O O O O O Si Si Si O Si Si Si Si O O O O O O Si O O O O O O O O O O Si Si Si O O Si O O Si O O O Si O O O Hf O O Hf O O O Hf O O Hf O Hf Hf O O O O Hf Hf Hf O O O Hf Hf O O O O O O O Hf Hf Hf Hf O O Hf Hf O O O O Hf O O Hf Hf O Hf O Hf O O O Hf O O O O O O Hf O O O O O Tc Na Tc O O O O Tc O Tc O O O O O O Tc O O O O O O O O O O O Na Tc", "tags": "010010111110011101101110100110101000000001110010011010100001000001101110212112121222212221121112211222222211111112221111121121121212121222221211111111111111111111111111111111", "positions_angstrom": [[6.782, 2.084, 7.261], [9.0, 8.395, 10.355], [2.41, 1.189, 8.058], [6.141, 0.869, 5.021], [1.002, 6.519, 11.968], [6.708, 7.78, 6.29], [5.283, 7.655, 11.901], [10.523, 0.921, 11.236], [0.153, 5.299, 9.519], [6.238, 8.904, 12.606], [2.701, 3.575, 11.918], [4.824, 8.987, 5.142], [7.979, 6.825, 6.708], [5.016, 2.255, 11.732], [4.572, 6.23, 9.591], [1.081, 6.41, 10.323], [10.348, 5.186, 7.943], [2.535, 0.32, 9.454], [8.379, 7.098, 9.614], [9.706, 1.882, 7.664], [1.454, 0.823, 10.52], [7.834, 8.586, 12.647], [9.166, 5.736, 10.037], [5.014, 4.557, 7.458], [5.279, 0.889, 10.878], [10.426, 5.354, 6.328], [1.465, 5.712, 5.876], [1.091, 3.62, 11.65], [2.206, 9.295, 9.038], [2.702, 5.34, 8.153], [0.688, 3.87, 10.083], [10.083, 3.88, 5.771], [0.217, 2.311, 12.111], [9.359, 0.531, 8.498], [7.016, 2.098, 5.648], [4.957, 0.007, 5.749], [5.346, 5.989, 5.2], [6.513, 0.741, 8.118], [1.21, 9.049, 7.781], [5.143, 7.518, 5.809], [9.977, 2.309, 6.117], [6.938, 6.703, 10.244], [10.038, 10.125, 12.096], [0.536, 4.968, 12.432], [9.336, 6.486, 5.832], [7.905, 10.429, 8.137], [3.942, 0.354, 10.182], [2.366, 6.455, 7.026], [0.948, 1.643, 5.782], [6.034, 10.258, 11.739], [6.216, 1.236, 9.611], [7.331, 5.355, 6.897], [10.258, 7.483, 12.46], [8.602, 1.874, 5.308], [4.064, 3.624, 9.731], [1.222, 7.476, 7.572], [6.362, 3.542, 5.248], [3.753, 7.246, 6.672], [2.174, 0.802, 6.462], [5.498, 6.372, 10.906], [5.979, 4.816, 6.178], [10.334, 9.829, 8.057], [5.356, 10.391, 7.347], [4.13, 4.898, 8.774], [1.809, 9.721, 6.434], [2.378, 6.919, 12.645], [4.234, 3.618, 11.353], [3.577, 0.885, 5.642], [9.422, 1.003, 10.045], [5.146, 4.96, 11.718], [9.29, 8.692, 11.926], [8.545, 7.534, 8.027], [8.143, 4.236, 24.173], [0.851, 0.197, 20.115], [2.891, 5.355, 24.47], [4.125, 3.259, 20.586], [3.067, 1.654, 18.598], [9.893, 0.104, 24.471], [8.618, 8.529, 21.448], [8.141, 6.762, 23.981], [9.711, 8.628, 19.013], [4.641, 2.772, 25.57], [4.633, 1.515, 23.987], [6.392, 6.728, 25.933], [2.891, 0.106, 24.471], [7.686, 2.889, 13.751], [6.393, 5.354, 24.465], [4.641, 8.021, 25.568], [2.894, 3.921, 26.0], [5.486, 8.924, 14.0], [1.343, 2.82, 16.648], [1.138, 6.762, 23.984], [7.883, 1.729, 18.487], [2.481, 6.244, 18.849], [6.286, -0.746, 20.538], [6.395, 3.92, 25.993], [1.14, 1.512, 23.989], [6.974, 5.958, 14.048], [3.564, 8.241, 13.656], [6.393, 0.104, 24.47], [9.892, 1.477, 25.941], [2.889, 6.728, 25.939], [6.392, 9.168, 25.996], [2.893, 9.17, 25.997], [4.641, -1.011, 24.178], [8.141, 1.512, 23.986], [0.468, -0.068, 14.733], [9.852, 4.146, 20.34], [8.303, 1.628, 21.907], [1.04, 1.553, 21.868], [4.615, 6.503, 21.75], [3.07, 7.906, 21.811], [2.238, 4.618, 14.776], [1.142, 8.017, 25.568], [8.142, 8.017, 25.566], [9.893, 9.167, 25.998], [6.364, 5.481, 22.316], [6.754, 0.161, 18.839], [5.718, 2.721, 18.438], [1.307, 6.611, 21.935], [4.437, -0.522, 20.212], [8.142, -1.013, 24.179], [2.631, -1.068, 20.611], [7.953, 6.574, 21.743], [9.891, 6.725, 25.936], [0.735, 1.805, 18.416], [11.174, 8.501, 21.353], [8.143, 2.77, 25.566], [9.916, 5.755, 22.292], [9.891, 3.919, 25.995], [6.218, 7.789, 21.154], [1.142, 2.769, 25.572], [3.42, 4.362, 18.078], [6.391, 1.48, 25.938], [8.014, 2.815, 20.285], [1.142, -1.014, 24.178], [1.144, 4.234, 24.179], [2.891, 1.479, 25.943], [9.894, 5.353, 24.466], [4.633, 6.764, 23.984], [9.886, 2.935, 22.058], [4.641, 4.238, 24.178], [2.879, 5.441, 22.369], [5.534, 1.417, 14.731], [1.022, 9.482, 15.979], [8.809, 6.706, 17.791], [7.169, 1.742, 14.908], [2.293, 8.14, 19.034], [9.581, 0.901, 17.984], [4.109, 6.102, 19.912], [1.061, 5.646, 20.118], [1.103, 4.418, 15.974], [7.562, 2.304, 16.569], [9.828, -1.078, 20.473], [10.302, 8.382, 16.418], [1.484, 0.032, 17.288], [8.0, 0.299, 14.647], [9.937, 0.335, 22.342], [4.454, 6.633, 15.197], [2.974, 9.77, 12.872], [5.952, 5.783, 15.41], [8.549, 5.712, 20.089], [9.915, 3.431, 18.497], [6.786, 6.316, 16.814], [1.145, 2.754, 20.236], [8.661, 0.324, 20.308], [6.656, 0.368, 22.147], [2.408, 8.552, 15.42], [5.578, 4.147, 15.609], [2.56, 0.302, 22.2], [1.285, 5.738, 17.134], [10.068, 4.556, 15.279], [8.784, 4.826, 13.167], [4.106, 2.996, 18.932]]}, "run_times": ["melt and quench of 2 cells with the learned potential PET-MAD, 64 runs (174 atoms): 2,402 to 5,936 s each on 4 vCPUs (AMD EPYC, Intel Xeon).", "r²SCAN relaxation, 128 runs (174 atoms): 200 to 1,229 s each on 16 vCPUs (AMD EPYC, Intel Xeon).", "HSE06 single point, 3 runs (174 atoms): 1,116 to 1,695 s each on 16 vCPUs (Intel Xeon)."]}